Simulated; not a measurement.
{"formula": "Zn2SnSe4", "space_group": "I-4", "property": "point defect", "of": {"defect": "F on Se's site"}, "method": {"name": "HSE06 supercell at one k-point, with the atoms held where r²SCAN+rVV10 left them after a search in PBEsol, and corrected for its size", "program": "VASP 6.6.1, with our DFT code for the band gap and the permittivities, and pydefect 0.10.1 for the correction"}, "notes": ["Charges from +1 to −1 were calculated, in a supercell of 56 atoms whose images lie 11.2 Å apart. There, at one mean-value k-point, away from Γ, VASP relaxed eleven defect structures with PBEsol, and then, with r²SCAN+rVV10, the best at each charge that the defect held. A relaxation stops, often at its first step in the second functional, once it is predicted to gain under 4 meV more in the first or 8 meV in the second, and that gain is counted. One that runs out of steps may have up to 50 meV left. The size correction (after Kumagai and Oba) uses a static permittivity of 10.3 to 10.5 by axis.", "Only the nearest neighbours are listed, so longer bonds may be left out.", "The remaining notes are on the crystal's structure and ground state.", "The gap in r²SCAN+rVV10 is typically 20 to 30% too narrow, by our tests.", "With spin–orbit coupling a gap in r²SCAN+rVV10 is usually too narrow, so it needn't be nearer the real one than the gap without."], "caution": "Some of these results are doubtful; see the notes after them.", "structure": {"cell": {"a": 5.586, "c": 11.244}, "sites": [["Zn", "2a", 0, 0, 0], ["Zn", "2c", 0, 0.5, 0.25], ["Sn", "2b", 0, 0, 0.5], ["Se", "8g", 0.2277, 0.2586, 0.8634]], "relaxed_in": "r²SCAN+rVV10", "starting_structure": "a calculated one from the Alexandria database"}, "values": {"host_band_gap_eV": 1.77, "stable_charges": [1, -1], "further_charges_may_be_stable": true, "transition_levels": [{"charges": "+1/-1", "above_valence_band_eV": 1.14, "below_conduction_band_eV": 0.63}]}, "ground_state": {"method": "r²SCAN+rVV10", "program": "our DFT code", "energy_above_hull_meV_per_atom": 27, "magnetic_order": "none"}, "notes_on_the_results": {"notes": ["VASP then ran HSE06 on three of the defect's structures and on the perfect cell, with the atoms held. Those are the states that were stable in r²SCAN or might become so, and the hybrid hasn't tested any other charge. The valence-band top is the perfect cell's highest level, moved by r²SCAN's step from its k-point to the true top, and the gap of 1.8 eV is HSE06's by our DFT code. These values leave out spin–orbit coupling, which narrows the ground state's gap by 0.11 eV.", "As the Fermi level rises through the gap, the defect's charge goes from +1 to −1. (+1/−1) lies 1.14 eV above the valence-band top and 0.63 eV below the conduction-band bottom. It takes more than one electron at once, but there the charge 0 lies 0.07 eV higher, so near that a negative U isn't shown.", "Counting from the valence-band top, the study from r²SCAN+rVV10's energies, in the same gap, has (+1/0) at 0.94 eV; (0/−1) at 0.98 eV.", "At a charge of +1, it has 1 Sn at 2.00 Å, where Se had 2 Zn at 2.46 Å and 1 Sn at 2.55 Å (of which 2 Zn are now 2.90 to 2.98 Å away), and lies 0.8 Å off the site. At a charge of −1, it has 2 Zn at 2.00 Å, where Se had 2 Zn at 2.46 Å and 1 Sn at 2.55 Å (of which 1 Sn is now 2.83 Å away), and lies 1.1 Å off the site.", "Another form of this crystal is 2 meV per atom lower, so this one may be unstable to a distortion that this supercell can't hold."], "on_the_method": {"known_error": "Twenty donors' levels were 0.13 eV from measured ones on average, but the eight deeper than 0.1 eV were 0.3 off and the worst 1.2."}}, "run_times": {"this_property": ["Our DFT code, r²SCAN single point, 2 runs (7 atoms): 6 s (4×4×4 k-mesh) and 11 s (245 k-points) on 4 vCPUs (AMD EPYC).", "Our DFT code, r²SCAN single point with band energies, 3 runs (7 atoms): from 7 s (4×4×4 k-mesh, bands at 3 k-points) to 11 s (4×4×4 k-mesh, bands at 49 k-points) on 4 vCPUs (AMD EPYC), summing to 26 s.", "Our DFT code, HSE06 single point with band energies (7 atoms, 5×5×5 k-mesh, bands at 2 k-points): 86 s on 16 vCPUs (AMD EPYC).", "Our DFT code, r²SCAN DFPT Γ-point phonons, permittivity and Born charges with their ground state (7 atoms, 128 k-points, further k-points of its own for the field's response): 49 s on 16 vCPUs (AMD EPYC).", "pydefect, finite-size charge corrections, 12 runs: 2 to 3 s each on 4 vCPUs (AMD EPYC), summing to 25 s.", "Its runs, timed or not, include those on the perfect crystal, and the semilocal search for the defect's structures."]}}